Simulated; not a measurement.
{"formula": "HgZnPdF6", "space_group": "P-31c", "property": "magnetic ordering temperature, exchange couplings and magnons", "method": {"name": "r²SCAN fit to collinear orders' energies, with a classical Monte Carlo", "program": "The DFT code and UppASD 6.0.2", "known_error": "On insulators in our tests, it came within a quarter of the measured ordering temperature for 8 of 17, and was mostly too high."}, "notes": ["These values belong to the calculated collinear order, which may well not be the real one, and another order would have others.", "The couplings are from the energies of collinear orders, with the relaxed crystal held. 10 runs were made, in cells of up to 36 atoms. The k-meshes have 20 to 48 points.", "The model leaves out anisotropy, which can hold a collinear order against a small gain.", "The Curie–Weiss temperature is much rougher than an ordering temperature, and can have the wrong sign where couplings compete.", "A coupling's neighbours are the number of such pairs that an atom of its first site has, on average.", "With the same couplings, quantum spins S would have mean-field and Curie–Weiss temperatures (S + 1)/S times as large as these classical ones.", "The values leave out spin–orbit coupling.", "The remaining notes are on the crystal's structure and ground state.", "r²SCAN can choose the wrong magnetic order, or give one to a crystal that really has none."], "caution": "Some of these results are doubtful; see the notes after them.", "values": {"neel_temperature_K": null, "mean_field_temperature_K": null, "curie_weiss_temperature_K": -9.8, "model_keeps_the_order": false, "magnon_bandwidth_meV": null, "mean_spins_with_what_they_induce_μB": {"Pd": 2.0}, "chief_couplings": [{"pair": "Pd–Pd", "distance_Å": 5.5, "neighbours": 6, "spins": "parallel", "J_meV": -0.16}, {"pair": "Pd–Pd", "distance_Å": 5.74, "neighbours": 6, "spins": "opposed", "J_meV": -0.27}, {"pair": "Pd–Pd", "distance_Å": 7.95, "neighbours": 6, "spins": "opposed", "J_meV": 0.01}]}, "structure": {"cell": {"a": 5.497, "c": 9.576}, "sites": [["Hg", "2b", 0, 0, 0], ["Zn", "2c", "1/3", "2/3", 0.25], ["Pd", "2d", "2/3", "1/3", 0.25], ["F", "12i", 0.02, 0.36, 0.1349]], "relaxed_in": "r²SCAN", "starting_structure": "a calculated one from the Alexandria database"}, "ground_state": {"method": "r²SCAN", "program": "dft", "energy_above_hull_meV_per_atom": 38, "magnetic_order": "antiferromagnetic"}, "notes_on_the_results": {"notes": ["They are fitted to E = −Σ J e·e over pairs of unit vectors, so a positive J favours parallel spins. There are 3 couplings, out to 8.0 Å, which take in those of longer bonds. The fit misses the energies by 0.00 meV per spin, where those energies span 1.7 meV per spin. One of the orders lies 0.13 meV per spin below the calculated order.", "All of one atom's couplings add up to: Pd +0.65 meV. In such a sum each counts as positive where it favours this order. In the model, parallel spins lie 1.6 meV per spin above this order, with the structure held.", "Cooled in UppASD, the model ends in a spiral or canted state, 0.16 meV per spin below this order. That gain is 32.9% of the cooled state's energy. In that state the Pd–Pd pairs at 5.50 Å that are parallel in this order have a mean cosine of −0.07, and the Pd–Pd pairs at 5.74 Å that are opposed in this order have a mean cosine of −0.53.", "In a classical Monte Carlo (UppASD) the cooled state orders at 1.2 K, against 3.7 K in mean field. Since that state isn't the collinear order that was calculated, neither of its temperatures is given as a value.", "The remaining notes are on the crystal's structure and ground state.", "Without a U, the gap in r²SCAN of a compound with moments on an open d shell can be several times too narrow."]}, "run_times": {"this_property": ["r²SCAN single point, 2 runs (18 atoms, 48 k-points, spin-polarised): 13 to 29 s each on 4 vCPUs (Intel Xeon).", "r²SCAN single point, 8 runs (36 atoms, spin-polarised): from 12 s to 22 s (both of those: 20 k-points) on 16 vCPUs (Intel Xeon), summing to 2.1 min.", "UppASD, classical Heisenberg Monte Carlo temperature scan with the model's ground state (2 spins and 18 couplings per cell, supercells of some thousands of spins): 45 s on 16 vCPUs (Intel Xeon).", "Together these used 49 vCPU-minutes."]}}